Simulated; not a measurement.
{"formula": "RbZnPO4", "space_group": "P2_1", "property": "band gap under pressure", "method": {"name": "r²SCAN, from cells of slightly less and more volume with the shape and atoms relaxed, at 0 K", "program": "dft", "known_error": "In our tests of r²SCAN on nine mostly stiff crystals without moments, the gap's dE/d ln V was on average 1.0 eV from the measured one and its dE/dP 7 meV per GPa, though a soft crystal's error per GPa can be many times that."}, "notes": ["The remaining notes are on the crystal's structure and ground state.", "The gap in r²SCAN is typically 20 to 30% too narrow, by our tests."], "caution": "Some of these results are doubtful; see the notes after them.", "values": {"gap_slope_with_pressure_meV_per_GPa": null, "gap_slope_with_log_volume_eV": null, "least_direct_gap_slope_with_log_volume_eV": null, "hydrostatic_bulk_modulus_GPa": 39.8}, "structure": {"cell": {"a": 8.886, "b": 5.412, "c": 8.906, "beta": 90.34}, "sites": [["Rb", "2a", 0.0028, 0, 0.3124], ["Rb", "2a", 0.4902, 0.462, 0.801], ["Zn", "2a", 0.1706, 0.009, 0.9078], ["Zn", "2a", 0.3252, 0.465, 0.4233], ["P", "2a", 0.1906, 0.5066, 0.0985], ["P", "2a", 0.3063, 0.9729, 0.5785], ["O", "2a", 0.0333, 0.4761, 0.1682], ["O", "2a", 0.203, 0.3605, 0.9501], ["O", "2a", 0.221, 0.2157, 0.5439], ["O", "2a", 0.2239, 0.7606, 0.4961], ["O", "2a", 0.2236, 0.7831, 0.0693], ["O", "2a", 0.3095, 0.406, 0.2096], ["O", "2a", 0.3095, 0.9237, 0.7489], ["O", "2a", 0.4667, 0.998, 0.5192]], "relaxed_in": "r²SCAN", "starting_structure": "a calculated one from the Materials Project"}, "ground_state": {"method": "r²SCAN", "program": "dft", "energy_above_hull_meV_per_atom": 0, "band_gap_eV": 4.49, "magnetic_order": "none"}, "notes_on_the_results": {"notes": ["With 2% less and more volume (steps of 0.02 in ln V), and the shape and atoms relaxed, the pressure changes by +0.82 and −0.77 GPa, which is a bulk modulus of 39.8 GPa. Each 1% of volume changes a by 0.27%, b by 0.12% and c by 0.61%, and the angles too.", "The r²SCAN gap changes by +20 meV when squeezed and by −9 meV when stretched. Those make no single slope. The squeezed side alone gives a dE/d ln V of −1.02 eV and the stretched side −0.45, and neither counts as a result.", "The least direct gap changes by +21 meV when squeezed and by −10 meV when stretched. Those make no single slope. The squeezed side alone gives a dE/d ln V of −1.06 eV and the stretched side −0.52, and neither counts as a result."]}, "run_times": {"this_property": ["r²SCAN relaxation in a fixed cell, 9 runs (28 atoms, 90 k-points): from 27 s (4 steps) to 59 s (5 steps) on 16 vCPUs (AMD EPYC), summing to 6.2 min.", "r²SCAN single point with band energies, 3 runs (28 atoms, 24 k-points): from 15 s (bands at 32 k-points) to 23 s (bands at 57 k-points) on 16 vCPUs (AMD EPYC), summing to 59 s.", "Together these used 1.9 vCPU-hours."]}}